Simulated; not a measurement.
{"formula": "CsBF4", "space_group": "Pnma", "property": "relaxed structure and formation energy", "method": {"name": "r²SCAN", "program": "dft", "known_error": "On oxides and halides in our tests, it missed measured formation enthalpies by 0.07 eV per atom and volumes by 1% on average. Its competing phases and elements may have used one too. Put on one zero, their energies agreed within 0.13 meV per atom in nine of ten, but about one magnetic run in fifty ended in another state."}, "notes": ["A learned potential took the relaxation's first steps, and DFT finished it. No distortion of lower symmetry was looked for, except any that an order of spins or orbitals brings, so the crystal may be unstable against one.", "The hull is built from a list of measured and predicted phases of these elements, in the same method. Most of those were relaxed by a learned potential and then loosely by DFT, which in a few left the potential's cell as it was.", "A label such as F1 counts that element's sites, in the structure's order.", "The formation energy is relative to bcc Cs, α-rhombohedral B and F₂ molecules.", "The gap of a halide in r²SCAN is typically 25 to 35% too narrow, by our tests."], "caution": "Some of these results are doubtful; see the notes after them.", "values": {"formation_energy_eV_per_atom": -3.261, "energy_above_hull_meV_per_atom": 0, "cohesive_energy_eV_per_atom": 4.99, "band_gap_eV": 8.71, "gap_is_direct": false, "least_direct_gap_eV": 8.75, "density_g_per_cm3": 3.44, "volume_Å3_per_atom": 17.69, "magnetic_order": "none", "dimensions_of_bonding": 3, "is_polar": false, "nearest_neighbours_Å": {"B–F": 1.4, "Cs–F": 3.07}, "neighbours": {"Cs": "12 F at 3.07 to 3.43 Å", "B": "4 F (2 at 1.40 and 2 at 1.41 Å)", "F1": "1 B at 1.40 Å and 3 Cs (1 at 3.14 and 2 at 3.43 Å)", "F2": "1 B at 1.40 Å and 3 Cs (1 at 3.13 and 2 at 3.32 Å)", "F3": "1 B at 1.41 Å and 3 Cs (1 at 3.07, 1 at 3.11 and 1 at 3.17 Å)"}, "shortest_distances_of_other_pairs_Å": {"Cs–B": 3.77}, "lowest_mixture_of_other_formulas": [{"formula": "Cs3(BF4)F2", "space_group": "Cmc2_1", "share_of_atoms": 0.556, "formation_energy_eV_per_atom": -3.044, "structure_is_from": "Alexandria"}, {"formula": "BF3", "space_group": "P2_1/c", "share_of_atoms": 0.444, "formation_energy_eV_per_atom": -2.998, "structure_is_from": "the Materials Project"}], "energy_above_that_mixture_meV_per_atom": -238}, "measured": ["Measured at an unlisted temperature: a = 9.660 Å, b = 5.895 Å and c = 7.637 Å (Tiritiris et al., Zeitschrift für anorganische und allgemeine Chemie 628, 2212, 2002; COD 1532247). The relaxed volume is 2.4% smaller. In the measured cell, the relaxed fractional coordinates put every atom within 0.27 Å of its measured place.", "Measured: density 3.305 g/cm³ (barite type).", "Measured: formation enthalpy -1887.8 kJ/mol (298 K).", "Measured: formation enthalpy -1888 kJ/mol (298.15 K, National Bureau of Standards critical evaluation of thermochemical measurements).", "Measured: volume 18.14 Å³/atom (diffraction).", "Measured: volume 18.12 Å³/atom (diffraction)."], "structure": {"cell": {"a": 9.73, "b": 5.702, "c": 7.653}, "sites": [["Cs", "4c", 0.1967, 0.25, 0.1559], ["B", "4c", 0.0406, 0.25, 0.7047], ["F", "4c", 0.1237, 0.25, 0.556], ["F", "4c", 0.4013, 0.25, 0.8405], ["F", "8d", 0.0693, 0.0494, 0.806]], "relaxed_in": "r²SCAN", "before_relaxation": {"source": "a measured one from the Crystallography Open Database", "space_group": "Pnma", "cell": {"a": 9.66, "b": 5.895, "c": 7.637}, "sites": [["Cs", "4c", 0.1918, 0.25, 0.1628], ["B", "4c", 0.0512, 0.25, 0.6959], ["F", "4c", 0.1501, 0.25, 0.5654], ["F", "4c", 0.4185, 0.25, 0.867], ["F", "8d", 0.0707, 0.0581, 0.8008]]}}, "notes_on_the_results": {"notes": ["Learned potentials relaxed some other structures of this formula and put them higher, and DFT didn't calculate them, so one may still be lower.", "No moments survive from a start with parallel spins.", "The band gap is indirect, from a point near k = (0, 0.33, 0) to Γ. The least direct gap lies at Γ. Here k is in the reciprocal axes of the conventional cell."]}, "run_times": {"relaxation_and_ground_state": ["r²SCAN single point, 2 runs (24 atoms): 20 s (24 k-points, spin-polarised) and 21 s (90 k-points) on 4 vCPUs (AMD EPYC).", "r²SCAN relaxation (24 atoms, 24 k-points, 8 steps): 12 s on 16 vCPUs (AMD EPYC).", "r²SCAN single point with band energies (24 atoms, 24 k-points, bands at 57 k-points): 14 s on 16 vCPUs (AMD EPYC).", "r²SCAN single point with band energies (24 atoms, 24 k-points, bands at 11 k-points): 12 s on 4 vCPUs (AMD EPYC).", "Together these used 10 vCPU-minutes."]}}